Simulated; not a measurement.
{"formula": "Rb2Mg3F8", "space_group": "C2/m", "property": "orbital make-up of the electronic states", "method": {"name": "r²SCAN, with Löwdin's projections of the states", "program": "our DFT code", "known_error": "In our tests on 61 crystals, our DFT code and VASP agreed within 0.05 eV on a centre and 1 point on a share nine times in ten, but another choice of orbitals often changes a share by 10 to 60% of itself, and typically moves a centre by 0.1 eV, or by 0.3 for an early metal's d and 0.7 for a metal's p."}, "notes": ["Our DFT code projects the states on free atoms' orbitals, made orthogonal by Löwdin's method, and our own script averages over energy, so counts and shares are approximate.", "A shell's centre is the mean energy of the middle 80% of its filled states, over all its element's atoms, and its marks are the means around their 10% and 90% points. Its count includes its share of the bonds, so a formally empty shell has one too.", "What a shell has below the lowest energy that is counted, as in the 2s bands of N, O and F, is left out, so its count can be short.", "Energies are from the valence-band top, and states are counted down to −12 eV, or −17 for Rb 4p. A shell may have gaps between its marks, so its centre is a mean and needn't be a level. Weight in a distant band can pull a mark far out, and the centre too.", "The shares of the highest filled and the lowest empty state are means over any states that are degenerate with them. Those within 0.3 eV can differ, since a flatter band nearby can outweigh that state.", "These states are calculated without spin–orbit coupling, which would split Rb 4p.", "The remaining notes are on the crystal's structure and ground state.", "The gap of a halide in r²SCAN is typically 25 to 35% too narrow, by our tests."], "caution": "Some of these results are doubtful; see the notes after them.", "structure": {"cell": {"a": 13.038, "b": 6.233, "c": 5.293, "beta": 108.43}, "sites": [["Rb", "4i", 0.2738, 0, 0.8274], ["Mg", "2a", 0, 0, 0], ["Mg", "4h", 0, 0.259, 0.5], ["F", "4i", 0.0831, 0, 0.3972], ["F", "4i", 0.4053, 0, 0.5266], ["F", "8j", 0.0834, 0.2167, 0.8777]], "relaxed_in": "r²SCAN", "starting_structure": "a calculated one from the Alexandria database"}, "values": {"filled_shells": {"Rb 4p": {"electrons_per_atom": 6.0, "centre_eV": -6.7, "lower_mark_eV": -7.0, "upper_mark_eV": -6.3}, "F 2p": {"electrons_per_atom": 5.8, "centre_eV": -1.15, "lower_mark_eV": -2.5, "upper_mark_eV": -0.2}}, "shares_within_0.3_eV_of_the_valence_band_top_percent": {"F 2p": 98, "the rest": 2}, "shares_within_0.3_eV_of_the_conduction_band_bottom_percent": {"F 2p": 1, "the rest": 99}, "shares_of_the_highest_filled_state_percent": {"F 2p": 98, "the rest": 2}, "shares_of_the_lowest_empty_state_percent": {"the rest": 100}}, "ground_state": {"method": "r²SCAN", "program": "our DFT code", "energy_above_hull_meV_per_atom": 64, "magnetic_order": "none"}, "notes_on_the_results": {"notes": ["The highest energy at which Rb 4p holds most of the states is −6.51 eV, and the next band begins 3.65 eV above that.", "The rest of the states lies in shells that aren't named, such as most elements' outer s, or in no orbital, as between the atoms. At the conduction-band bottom it is so large that the named shells are a poor description. Most metals' empty p shells aren't projected on, so their neighbours' counts and shares take in part of that weight."]}, "run_times": {"this_property": ["Our DFT code, r²SCAN single point with density of states (13 atoms, 5×5×5 k-mesh, 1,100-point k-mesh for the density of states): 34 s on 16 vCPUs (Intel Xeon)."]}}